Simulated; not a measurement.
{"formula": "Ba2PdCu", "space_group": "P2_1/m", "property": "plasma frequency and Fermi velocity", "method": {"name": "r²SCAN", "program": "Our DFT code and BoltzTraP2 26.3.1", "known_error": "In our tests on 28 metals, its plasma frequencies missed the measured ones by 13% in the median and were mostly too high, most of all in the magnets Fe and FeSn, at 1.7 and 2.6 times the measured."}, "notes": ["BoltzTraP2 interpolated the bands from 1660 irreducible k-points. The sums over the Fermi surface are at 300 K, without spin–orbit coupling. The plasma frequency is Drude's, unscreened. All electrons are taken to have one mean free path λ, which isn't calculated. Correlations that make electrons heavier are left out."], "caution": "The crystal's structure or ground state is in some doubt; see the notes after the results.", "values": {"plasma_frequency_eV": 3.38, "rms_fermi_velocity_1e5_m_per_s": 4.62, "resistivity_times_mean_free_path_1e-16_ohm_m2": 21.1, "lowest_plasma_frequency_eV": 2.84, "highest_plasma_frequency_eV": 3.89, "resistivity_times_mean_free_path_along_best_axis_1e-16_ohm_m2": 17.1, "resistivity_times_mean_free_path_along_worst_axis_1e-16_ohm_m2": 27.0}, "structure": {"cell": {"a": 6.488, "b": 4.602, "c": 9.05, "beta": 110.44}, "sites": [["Ba", "2e", 0.2236, 0.25, 0.4331], ["Ba", "2e", 0.2282, 0.25, 0.9297], ["Pd", "2e", 0.6082, 0.25, 0.2773], ["Cu", "2e", 0.6119, 0.25, 0.7775]], "relaxed_in": "r²SCAN", "starting_structure": "a guess, made by putting other elements into a known structure and scaling its cell"}, "ground_state": {"method": "r²SCAN", "program": "our DFT code", "energy_above_hull_meV_per_atom": 37, "magnetic_order": "none"}, "repeats": [{"of": "a sum over the Fermi surface", "report": ["Fermi surface at 300 K, on the structure that our DFT code relaxed, by BoltzTraP2 on VASP's bands in r²SCAN without spin–orbit coupling.", "The plasma frequency is 3.90 eV along b, 3.39 at 7° from c and 2.86 at 7° from the normal to the bc plane, with a root mean square of 3.41. The root-mean-square velocity is 4.66 × 10⁵ m/s. On its own k-mesh and at 300 K, this sum has 0.65 states per eV and atom at the Fermi level.", "With one mean free path for all electrons, the resistivity times that path is 17.0 × 10⁻¹⁶ Ω m² along b, 20.8 at 7° from c and 27.1 at 7° from the normal to the bc plane, with a harmonic mean of 20.8.", "Each run chooses its own uniform k-mesh, which here has 17,640 points, so part of any difference from another run may be the mesh's."], "run_times": {"this_calculation": ["BoltzTraP2, band interpolation and Boltzmann transport, 4 runs (8 atoms, 4 bands): from 3 s (93 irreducible k-points) to 13 s (1,660 irreducible k-points) on 4 vCPUs (AMD EPYC), summing to 23 s.", "BoltzTraP2, band interpolation and Boltzmann transport (8 atoms, 4 bands, 4,582 irreducible k-points): 48 s on 32 vCPUs (Intel Xeon)."]}}], "notes_on_the_results": {"notes": ["The plasma frequency is 3.89 eV along b, 3.33 at 9° from c and 2.84 at 9° from the normal to the bc plane, with a root mean square of 3.38. On their own k-mesh, these sums have 0.65 states per eV and atom at the Fermi level.", "The resistivity times λ is 17.1 × 10⁻¹⁶ Ω m² along b, 21.4 at 8° from c and 27.0 at 8° from the normal to the bc plane, with a harmonic mean of 21.1.", "The remaining notes are on the crystal's structure and ground state.", "Another structure of this formula, one from Alexandria in space group R3m, lies 28 meV per atom below the crystal."]}, "run_times": {"this_property": ["Our DFT code, r²SCAN single point with band energies, 8 runs (8 atoms, 200 k-points): from 7 s (bands at 93 k-points) to 30 s (bands at 830 k-points) on 16 vCPUs, summing to 2.2 min.", "BoltzTraP2, band interpolation and Boltzmann transport, 4 runs (8 atoms, 4 bands): from 3 s (93 irreducible k-points) to 12 s (1,660 irreducible k-points) on 4 vCPUs (AMD EPYC), summing to 22 s.", "Together these used 36 vCPU-minutes."]}}